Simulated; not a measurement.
{"formula": "LiCuCO3", "space_group": "P2_1/c", "property": "point defect", "of": {"defect": "Pm on Cu's site"}, "method": {"name": "HSE06 supercell at one k-point, with the atoms held where r²SCAN left them after a search in PBEsol, and corrected for its size, with the 4f electrons of Pm held in the core, as many as Pm³⁺ has", "program": "VASP 6.6.1, with our DFT code for the band gap and the permittivities, and pydefect 0.10.1 for the correction", "known_error": "This sort of defect wasn't checked systematically, but donors' levels deeper than 0.1 eV were 0.3 eV from measured ones on average, and anion vacancies' 0.5 eV; any level at which the 4f shell of Pm gains or loses an electron is missing, and so is any charge that needs one."}, "notes": ["Charges from +2 to −2 were calculated, in a supercell of 144 atoms whose images lie 9.3 Å apart. There, at one mean-value k-point, away from Γ, VASP relaxed 21 defect structures with PBEsol, and then, with r²SCAN, the best at each charge that the defect held. A relaxation stops, often at its first step in the second functional, once it is predicted to gain under 4 meV more in the first or 8 meV in the second, and that gain is counted. One that runs out of steps may have up to 50 meV left. The size correction (after Kumagai and Oba) uses a static permittivity of 6.3 to 9.9 by axis.", "Only the nearest neighbours are listed, so longer bonds may be left out.", "The remaining notes are on the crystal's structure and ground state.", "r²SCAN binds monovalent Cu in oxides too weakly against divalent Cu and the metal, by about 0.1 eV for each Cu atom in our test against measurement. So it makes Cu₂O unstable against CuO and Cu, though the real one is stable.", "r²SCAN puts Cu's and Ag's filled d levels too high, so such a compound's gap is typically 0.8 to 1.5 eV too narrow, and can close."], "caution": "Some of these results are doubtful; see the notes after them.", "structure": {"cell": {"a": 4.636, "b": 3.035, "c": 16.637, "beta": 95.21}, "sites": [["Li", "4e", 0.1754, 0.2492, 0.0609], ["Cu", "4e", 0.2976, 0.67, 0.7225], ["C", "4e", 0.2844, 0.17, 0.3831], ["O", "4e", 0.142, -0.0033, 0.3202], ["O", "4e", 0.1524, 0.2425, 0.445], ["O", "4e", 0.4417, 0.7386, 0.6177]], "relaxed_in": "r²SCAN", "starting_structure": "a calculated one from the Alexandria database"}, "values": {"host_band_gap_eV": 3.56, "stable_charges": null, "transition_levels": [{"charges": "+2/+1", "above_valence_band_eV": 1.21, "below_conduction_band_eV": 2.35}, {"charges": "+1/0", "above_valence_band_eV": 1.23, "below_conduction_band_eV": 2.33}, {"charges": "0/-1", "above_valence_band_eV": null, "below_conduction_band_eV": null}, {"charges": "-1/-2", "above_valence_band_eV": null, "below_conduction_band_eV": null}]}, "ground_state": {"method": "r²SCAN", "program": "our DFT code", "energy_above_hull_meV_per_atom": 35, "magnetic_order": "none"}, "notes_on_the_results": {"notes": ["VASP then ran HSE06 on five of the defect's structures and on the perfect cell, with the atoms held. Those are the states that were stable in r²SCAN or might become so, and the hybrid hasn't tested any other charge. The valence-band top is the perfect cell's highest level, moved by r²SCAN's step from its k-point to the true top, and the gap of 3.6 eV is HSE06's by our DFT code.", "The study in r²SCAN has these doubts. At a charge of −1, but for the move of the conduction-band bottom to HSE06's, electrons are bound hardly more deeply than in the perfect crystal, if at all, and may lie on the host. So that charge isn't counted. Whether a charge more negative than 0 is stable isn't known, since that turns on an energy that this method can't give. The hybrid ran only on its structures, so a level beside a charge of −1 isn't settled here either.", "As the Fermi level rises through the gap, the defect's charge seems to go from +2 to +1, then 0, then −1, then −2. (+2/+1) lies 1.21 eV above the valence-band top and 2.35 eV below the conduction-band bottom. (+1/0) lies 1.23 eV above the valence-band top and 2.33 eV below the conduction-band bottom. (0/−1) isn't settled, and came out 2.63 eV above the valence-band top and 0.94 eV below the conduction-band bottom. (−1/−2) isn't settled, and came out 2.63 eV above the valence-band top and 0.93 eV below the conduction-band bottom.", "Counting from the valence-band top, the study from r²SCAN's energies, in the same gap, has (+2/+1) at 1.25 eV; (+1/0) at 1.31 eV; (0/−1) at 2.63 eV; (−1/−2) at 2.78 eV. Not all of that study's levels are settled.", "At a charge of +2, it has 6 O at 2.25 to 2.68 Å, where Cu had 3 O at 1.91 to 2.33 Å, and lies 0.4 Å off the site, and one Cu atom has moved 0.8 Å away from the defect's site. At a charge of +1, with one unpaired electron and 70% of the atoms' spin on three Cu and one Pm, it has 6 O at 2.30 to 2.62 Å, 1 Cu at 2.77 Å and 1 C at 2.80 Å, where Cu had 3 O at 1.91 to 2.33 Å, 1 Cu at 2.52 Å and 1 C at 2.77 Å, and lies 0.6 Å off the site, and one Cu atom has moved 1.0 Å away from the defect's site. At a charge of 0, it has 6 O at 2.35 to 2.53 Å, 1 Cu at 2.76 Å and 2 C at 2.81 to 2.84 Å, where Cu had 3 O at 1.91 to 2.33 Å, 1 Cu at 2.52 Å and 1 C at 2.77 Å, and lies 0.9 Å off the site, and one Cu atom has moved 1.4 Å away from the defect's site. At a charge of −1, with one unpaired electron and 55% of the atoms' spin on three Cu, it has 6 O at 2.36 to 2.54 Å, 2 C at 2.81 to 2.85 Å and 1 Cu at 2.82 Å, where Cu had 3 O at 1.91 to 2.33 Å, 1 Cu at 2.52 Å and 1 C at 2.77 Å, and lies 1.0 Å off the site, and one Cu atom has moved 1.6 Å away from the defect's site. At a charge of −2, it has 6 O at 2.28 to 2.59 Å, where Cu had 3 O at 1.91 to 2.33 Å, and lies 0.7 Å off the site, and one Cu atom has moved 1.1 Å away from the defect's site.", "The 4f electrons of Pm are held in the core, so any band edge, level or trapping that they would bring is left out. Not every starting structure settled in the search for a distortion that traps an electron at a charge of +2, so a lower state at a charge of +1 may have been missed.", "The charge +1 is stable by only 0.01 eV, which is within this method's error, so it may not be stable at all. HSE06 often makes so wide a gap too narrow, by a few tenths of an eV or, in the widest, by over 2 eV, so levels may lie further from one edge or both than is given, and one just inside the true gap may be missed.", "The remaining notes are on the crystal's structure and ground state.", "Learned potentials relaxed some other structures of this formula and put them higher, and DFT didn't calculate them, so one may still be lower."]}, "run_times": {"this_property": ["Our DFT code, r²SCAN single point (24 atoms, 40 k-points): 17 s on 4 vCPUs (Intel Xeon).", "Our DFT code, HSE06 single point with band energies (24 atoms, 50 k-points, bands at 1 k-point): 60 s on 16 vCPUs (AMD EPYC).", "Our DFT code, r²SCAN single point with band energies (24 atoms, 100 k-points, bands at 4 k-points): 6 s on 16 vCPUs (AMD EPYC).", "Our DFT code, r²SCAN DFPT Γ-point phonons, permittivity and Born charges with their ground state (24 atoms, 70 k-points, further k-points of its own for the field's response): 49 s on 16 vCPUs (AMD EPYC).", "pydefect, finite-size charge corrections, 36 runs: 2 to 6 s each on 4 vCPUs, summing to 2.2 min.", "Its runs, timed or not, include those on the perfect crystal, and the semilocal search for the defect's structures."]}}